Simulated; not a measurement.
{"material": "amorphous SiO₂/largely crystalline HfO₂ with an oxide layer of 75% Ce and 25% Sr", "family": "dipole layers between amorphous silica and largely crystalline hafnia", "design": {"dopant": "Sr", "codopant": "Ce", "share": 75}, "added_cations_1e14_per_cm2": {"Ce": 5.44, "Sr": 1.81}, "method": "Learned potentials made this structure. NEP89 quenched the two films, and PET-MAD relaxed them, and then, with every mass set to 25 u, melted the middle of the stack at 5000 K, held it at 3200 K for 4.5 ps, cooled it to 1400 K in 9 ps and then to 100 K, and relaxed it. r²SCAN at 500 eV (PAW, Γ point, dipole correction) then relaxed it for up to 12 steps, towards 0.12 eV/Å. Atoms tagged 0 stayed where the potentials put them, and those tagged 2 moved as one body. The undoped stacks' and crystalline oxides' values were calculated beforehand in the DFT code, with the same PAW files. A threshold shift is the vacuum step of a blank, which is the same stack with a layer of HfO₂, less this stack's.", "check_against_measurements": "This method missed its check: for six elements, differences between mean shifts were 0.32 V off, where 0.25 was allowed and predicting no change gives 0.44. That supports a large change's direction, and not its size. The other quantities are unchecked. No measured shift was compared for Ce. Measured with Sr alone, in other stacks: the most negative of five caps of unknown dose (Kirsch et al., Applied Physics Letters, 2008), whose shifts were 0.25 to 0.6 V in size (Sivasubramani et al., VLSI Symposium 2007).", "limits": "There is no silicon channel, gate metal or fixed charge, and the layer was put at the interface by hand. The potentials have no explicit long-range electrostatics. PET-MAD's energies favour large dipoles more than r²SCAN's do, so it probably exaggerates differences between layers. The slab's free faces can set its gap. The melt's height is fixed by an assumed volume for each oxide, which the added thickness mostly repeats.", "note": "This is one small glass. Its step scatters from glass to glass by 0.6 to 1.2 V, depending on the layer, so only the mean of many is a prediction. A state's shares are as the DFT code divides it among the atoms, and another division would give other shares.", "zero_of_the_shifts": "The blank only adds HfO₂ to HfO₂, which should shift nothing, yet its vacuum step lies 0.26 ± 0.05 V from that of the stack with no layer, for an unknown cause. So the zero of these shifts is unsure by about that much, and those from the blank were mostly more negative than the measured ones.", "threshold_shift_of_all_cells_V": {"mean": -0.599, "standard_error": 0.063, "cells": 122, "mean_from_the_stack_with_no_layer": -0.347}, "r2SCAN": {"vacuum_step_hafnia_less_silica_eV": 0.493, "slab_gap_eV": 1.03, "highest_filled_state_shares": {"O": 0.95, "Si": 0.0, "Hf": 0.05, "Ce": 0.0, "Sr": 0.0}, "lowest_empty_state_shares": {"O": 0.03, "Si": 0.0, "Hf": 0.0, "Ce": 0.96, "Sr": 0.0}, "threshold_shift_V": -1.266, "largest_force_left_eV_per_angstrom": 0.095, "dopants": {"Ce": {"effective_coordination_number": 5.64, "oxygen_bond_angstrom": 2.261, "share_of_its_oxygens_on_Si": 0.25, "share_of_its_oxygens_on_Hf": 0.75}, "Sr": {"effective_coordination_number": 5.02, "oxygen_bond_angstrom": 2.562, "share_of_its_oxygens_on_Si": 0.7, "share_of_its_oxygens_on_Hf": 0.4}}, "Si_O_Si_bridges": 40, "oxygens_on_one_Si": 15, "O_O_bonds": 0}, "structure_from_the_learned_potentials": {"cell_angstrom": [10.5, 10.5, 29.0], "elements": "O O O O O O Si O O O O Si O Si O O O O O O Si Si O O O Si O O Si Si O O Si O O O Si Si O O O Si O Si O Si O O O O O Si Si Si O O Si Si O Si O Si O Si O O O Si O O O Si O O O Hf O O O Hf Hf Hf O O O Hf Hf O O O O O O O O O O O Hf O O Hf O Hf O Hf O O Hf Hf O O Hf O O Hf Hf Hf O O O O O Hf Hf Hf O O O O O O Hf O O O Hf Hf O O Hf Hf O O Ce Ce Ce Ce O O O Ce O O Sr Ce O O O O O O O O O Sr", "tags": "1000110101101101010001000110101111010011010010111001100011011011001000101211222212112122121222211111122121122121211221122221211112122112111222121111111111111111111111", "positions_angstrom": [[2.502, 3.954, 11.676], [0.661, 9.747, 8.002], [6.392, 0.08, 5.737], [7.056, 6.276, 7.627], [8.747, 8.207, 12.577], [6.456, 5.035, 9.652], [3.548, 4.322, 8.249], [3.654, 2.445, 13.595], [1.014, 5.761, 5.379], [2.39, 8.407, 9.644], [1.775, 8.999, 15.658], [2.032, 4.522, 5.678], [2.944, 6.656, 11.504], [6.417, 8.883, 9.707], [0.21, 8.219, 5.884], [8.572, 2.039, 9.281], [8.786, 9.761, 6.727], [3.551, 5.256, 9.541], [6.623, 9.384, 8.151], [3.448, 2.837, 8.896], [7.683, 5.137, 8.558], [3.463, 8.065, 10.861], [4.848, 4.446, 7.279], [6.923, 8.059, 5.802], [3.56, 4.6, 5.026], [10.343, 6.323, 9.427], [7.323, 7.578, 10.058], [0.083, 6.417, 7.79], [1.75, 9.826, 9.192], [8.781, 2.547, 7.751], [9.201, 0.524, 14.417], [1.531, 3.927, 14.118], [2.027, 7.599, 16.416], [3.686, 9.267, 11.83], [0.452, 0.403, 5.624], [9.464, 0.945, 11.558], [10.4, 6.648, 6.18], [6.131, 1.59, 6.304], [1.008, 5.387, 10.05], [6.961, 8.491, 14.353], [1.228, 3.154, 5.229], [2.451, 5.292, 10.767], [7.602, 1.926, 6.864], [0.953, 1.858, 6.19], [10.323, 7.65, 10.428], [5.069, 4.354, 5.673], [8.893, 5.646, 9.533], [5.002, 7.667, 10.079], [6.378, 10.016, 10.787], [2.431, 1.623, 6.799], [10.278, 2.245, 7.244], [2.27, 2.998, 13.012], [0.52, 0.469, 11.791], [3.51, 1.493, 7.992], [5.62, 2.829, 5.352], [5.017, 1.381, 7.458], [8.334, 7.682, 14.135], [8.547, 2.175, 10.912], [8.871, 6.285, 5.694], [6.236, 6.436, 10.54], [1.121, 0.277, 10.316], [7.275, 6.494, 6.035], [9.5, 8.236, 15.085], [10.301, 7.947, 12.057], [2.263, 4.556, 7.29], [8.531, 4.134, 7.619], [1.392, 1.622, 12.545], [10.399, 9.663, 6.556], [6.222, 5.468, 5.28], [3.064, 0.186, 8.801], [0.364, 6.685, 12.9], [7.186, 9.444, 6.616], [3.584, 7.162, 16.488], [3.95, 10.293, 23.962], [0.533, 1.342, 16.374], [7.309, 0.454, 18.262], [9.187, 2.646, 21.96], [7.447, 7.853, 23.916], [7.453, 10.295, 23.964], [5.698, 3.894, 23.544], [5.649, 2.825, 19.925], [7.449, 1.235, 22.439], [5.68, 1.758, 18.213], [2.195, 1.872, 18.365], [3.948, 2.6, 23.911], [10.415, 9.899, 15.653], [3.953, 6.48, 22.438], [9.2, 0.116, 22.15], [3.812, 0.987, 16.419], [3.947, 5.043, 23.97], [7.698, 9.282, 19.386], [2.193, 2.64, 21.959], [0.453, 5.04, 23.974], [9.195, 7.894, 21.959], [5.702, 0.117, 22.147], [5.974, 6.432, 18.027], [1.473, 7.48, 17.97], [3.941, 9.367, 20.021], [0.375, 5.661, 17.959], [10.473, 4.273, 16.404], [0.483, 6.775, 20.221], [5.702, 9.145, 23.536], [5.696, 2.643, 21.956], [4.053, 5.521, 17.935], [7.448, 5.045, 23.974], [9.087, 2.786, 19.916], [6.213, 5.96, 12.041], [0.443, 2.598, 23.914], [9.197, 3.895, 23.549], [3.872, 0.479, 18.589], [5.701, 5.364, 22.154], [2.192, 9.855, 18.359], [7.45, 6.483, 22.444], [3.694, 6.856, 19.629], [9.735, 9.785, 17.473], [2.204, 9.142, 23.537], [0.454, 6.477, 22.442], [0.06, 5.327, 14.432], [2.148, 4.762, 18.016], [2.209, 7.889, 21.952], [7.442, 2.602, 23.917], [3.957, 7.851, 23.91], [9.201, 5.368, 22.162], [2.114, 8.295, 19.786], [3.95, 1.231, 22.437], [9.282, 8.024, 19.8], [7.563, 6.749, 20.287], [7.41, 1.425, 20.223], [0.192, 1.551, 20.282], [0.458, 7.848, 23.908], [5.524, 9.714, 17.928], [2.201, 5.362, 22.152], [9.201, 9.146, 23.542], [8.473, 6.065, 14.19], [4.147, 1.465, 20.318], [0.451, 10.289, 23.967], [7.667, 5.408, 18.541], [0.517, 0.522, 18.577], [7.66, 4.05, 17.05], [2.198, 0.114, 22.148], [0.449, 1.23, 22.441], [2.199, 3.894, 23.544], [0.29, 9.388, 19.933], [5.702, 7.892, 21.952], [2.105, 2.931, 16.585], [7.598, 4.287, 12.856], [7.543, 10.496, 13.178], [5.322, 2.205, 15.62], [5.698, 0.453, 13.905], [1.05, 6.412, 15.854], [9.115, 6.822, 18.117], [8.83, 2.652, 15.965], [0.489, 9.437, 12.398], [9.731, 4.451, 19.069], [4.846, 9.106, 15.487], [5.669, 8.135, 19.573], [9.056, 1.685, 18.21], [4.661, 4.337, 19.333], [7.246, 1.019, 16.295], [7.36, 3.996, 19.948], [9.012, 3.645, 11.352], [4.139, 3.93, 16.507], [7.141, 1.995, 11.733], [6.86, 3.148, 14.455], [9.37, 3.715, 14.049], [4.548, 0.97, 11.74]]}, "structure_after_r2SCAN": {"cell_angstrom": [10.5, 10.5, 29.0], "elements": "O O O O O O Si O O O O Si O Si O O O O O O Si Si O O O Si O O Si Si O O Si O O O Si Si O O O Si O Si O Si O O O O O Si Si Si O O Si Si O Si O Si O Si O O O Si O O O Si O O O Hf O O O Hf Hf Hf O O O Hf Hf O O O O O O O O O O O Hf O O Hf O Hf O Hf O O Hf Hf O O Hf O O Hf Hf Hf O O O O O Hf Hf Hf O O O O O O Hf O O O Hf Hf O O Hf Hf O O Ce Ce Ce Ce O O O Ce O O Sr Ce O O O O O O O O O Sr", "tags": "1000110101101101010001000110101111010011010010111001100011011011001000101211222212112122121222211111122121122121211221122221211112122112111222121111111111111111111111", "positions_angstrom": [[2.388, 3.928, 11.536], [0.661, 9.747, 8.002], [6.392, 0.08, 5.737], [7.056, 6.276, 7.627], [8.531, 8.253, 12.346], [6.427, 5.019, 9.626], [3.548, 4.322, 8.249], [3.469, 2.505, 13.449], [1.014, 5.761, 5.379], [2.346, 8.416, 9.648], [1.432, 9.016, 15.322], [2.032, 4.522, 5.678], [2.895, 6.644, 11.509], [6.317, 8.882, 9.682], [0.21, 8.219, 5.884], [8.526, 1.932, 9.205], [8.786, 9.761, 6.727], [3.525, 5.279, 9.521], [6.623, 9.384, 8.151], [3.448, 2.837, 8.896], [7.683, 5.137, 8.558], [3.395, 8.06, 10.875], [4.848, 4.446, 7.279], [6.923, 8.059, 5.802], [3.56, 4.6, 5.026], [10.297, 6.382, 9.406], [7.203, 7.57, 10.03], [0.083, 6.417, 7.79], [1.729, 9.836, 9.197], [8.781, 2.547, 7.751], [8.963, 0.6, 14.179], [1.276, 3.965, 13.923], [1.649, 7.63, 16.115], [3.594, 9.236, 11.877], [0.452, 0.403, 5.624], [9.322, 0.917, 11.448], [10.4, 6.648, 6.18], [6.131, 1.59, 6.304], [0.958, 5.456, 10.026], [6.583, 8.457, 13.992], [1.228, 3.154, 5.229], [2.393, 5.318, 10.726], [7.602, 1.926, 6.864], [0.953, 1.858, 6.19], [10.243, 7.761, 10.305], [5.069, 4.354, 5.673], [8.857, 5.7, 9.525], [4.888, 7.688, 10.006], [6.194, 10.029, 10.732], [2.431, 1.623, 6.799], [10.278, 2.245, 7.244], [2.075, 3.028, 12.884], [0.361, 0.474, 11.734], [3.51, 1.493, 7.992], [5.62, 2.829, 5.352], [5.017, 1.381, 7.458], [7.998, 7.697, 13.85], [8.422, 2.14, 10.812], [8.871, 6.285, 5.694], [6.087, 6.44, 10.459], [1.104, 0.293, 10.312], [7.275, 6.494, 6.035], [9.066, 8.33, 14.859], [10.111, 8.003, 11.941], [2.263, 4.556, 7.29], [8.531, 4.134, 7.619], [1.202, 1.647, 12.481], [10.399, 9.663, 6.556], [6.222, 5.468, 5.28], [3.064, 0.186, 8.801], [0.146, 6.709, 12.728], [7.186, 9.444, 6.616], [3.197, 7.184, 16.159], [3.489, 10.338, 23.593], [0.13, 1.355, 16.14], [6.882, 0.463, 17.912], [8.726, 2.691, 21.591], [6.985, 7.898, 23.547], [6.991, 10.34, 23.596], [5.236, 3.939, 23.175], [5.217, 2.857, 19.57], [6.988, 1.28, 22.07], [5.281, 1.816, 17.825], [1.782, 1.921, 18.096], [3.487, 2.645, 23.542], [10.09, 9.922, 15.428], [3.492, 6.525, 22.07], [8.738, 0.161, 21.782], [3.375, 1.077, 16.1], [3.486, 5.088, 23.601], [7.26, 9.323, 19.051], [1.732, 2.685, 21.59], [-0.008, 5.085, 23.605], [8.733, 7.939, 21.59], [5.24, 0.162, 21.778], [5.55, 6.465, 17.674], [1.096, 7.556, 17.66], [3.516, 9.407, 19.66], [-0.025, 5.751, 17.742], [10.102, 4.304, 16.123], [0.029, 6.78, 19.806], [5.241, 9.19, 23.168], [5.234, 2.688, 21.587], [3.647, 5.564, 17.622], [6.986, 5.09, 23.605], [8.619, 2.829, 19.574], [5.934, 5.977, 11.949], [-0.018, 2.643, 23.546], [8.735, 3.94, 23.18], [3.456, 0.505, 18.231], [5.24, 5.409, 21.786], [1.76, 9.917, 18.018], [6.988, 6.528, 22.075], [3.273, 6.894, 19.318], [9.332, 9.785, 17.209], [1.742, 9.187, 23.168], [-0.008, 6.522, 22.073], [-0.261, 5.317, 14.21], [1.738, 4.811, 17.716], [1.748, 7.934, 21.583], [6.981, 2.646, 23.548], [3.495, 7.896, 23.541], [8.74, 5.413, 21.793], [1.706, 8.368, 19.467], [3.488, 1.276, 22.068], [8.839, 8.088, 19.435], [7.131, 6.793, 19.898], [6.957, 1.461, 19.855], [-0.261, 1.621, 19.941], [-0.003, 7.893, 23.54], [5.105, 9.753, 17.557], [1.74, 5.407, 21.783], [8.739, 9.191, 23.173], [8.194, 6.085, 13.908], [3.724, 1.499, 19.938], [-0.01, 10.334, 23.599], [7.243, 5.445, 18.182], [0.099, 0.572, 18.294], [7.189, 4.039, 16.702], [1.736, 0.159, 21.779], [-0.013, 1.275, 22.072], [1.738, 3.938, 23.176], [-0.122, 9.42, 19.635], [5.241, 7.937, 21.583], [1.713, 3.0, 16.351], [7.333, 4.255, 12.626], [7.234, 10.56, 13.108], [4.979, 2.261, 15.4], [5.34, 0.471, 13.672], [0.651, 6.457, 15.594], [8.69, 6.862, 17.745], [8.502, 2.66, 15.719], [0.321, 9.458, 12.355], [9.278, 4.473, 18.705], [4.362, 9.092, 15.036], [5.242, 8.157, 19.226], [8.618, 1.711, 17.875], [4.23, 4.38, 19.017], [6.892, 0.974, 15.924], [6.913, 4.045, 19.58], [8.855, 3.633, 11.157], [3.75, 3.996, 16.201], [6.975, 1.984, 11.548], [6.58, 3.063, 14.142], [9.074, 3.703, 13.792], [4.3, 1.005, 11.552]]}, "run_times": ["melt and quench of 2 cells with the learned potential PET-MAD, 64 runs (166 atoms): 2,033 to 5,588 s each on 4 vCPUs (AMD EPYC, Intel Xeon).", "r²SCAN relaxation, 128 runs (166 atoms): 487 to 14,001 s each on 16 vCPUs (AMD EPYC, Intel Xeon).", "HSE06 single point, 4 runs (166 atoms): 531 to 1,068 s each on 16 vCPUs (AMD EPYC, Intel Xeon)."]}